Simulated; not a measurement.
{"formula": "K2YbHgF6", "space_group": "C2", "property": "Bader charges", "method": {"name": "r²SCAN, with Bader's analysis of the density", "program": "our DFT code", "known_error": "In our tests on over 100 crystals, our DFT code's and VASP's mean charges of an element differed by 0.01 e in the median, and by about 0.3 e at most, in perchlorates, where our DFT code's match a calculation with all the electrons."}, "notes": ["A Bader charge is not an oxidation state: in a salt it's usually smaller, and in an alloy it also counts how the atoms share the space.", "Our own script averages the atoms' charges, and gives any maximum of the density on a bond between two like atoms of a non-metal or metalloid to those atoms.", "Electrons between the atoms, as in an electride, count as an atom's unless the density has a maximum there.", "The values leave out spin–orbit coupling.", "The remaining notes are on the crystal's structure and ground state.", "r²SCAN binds trivalent Yb too weakly, by about 0.6 eV for each Yb atom beyond its usual error, and divalent YbCl₂ by 0.4, in our tests against measurement. It also puts Yb's filled 4f levels too high, which narrows the gap of a compound of divalent Yb or closes it.", "r²SCAN can give a metal moments that are too large, or that the real one lacks, and can choose the wrong order."], "caution": "The crystal's structure or ground state is in some doubt; see the notes after the results.", "structure": {"cell": {"a": 10.939, "b": 6.323, "c": 6.439, "beta": 124.96}, "sites": [["K", "4c", 0.2495, 0, 0.2305], ["Yb", "2a", 0, 0.5218, 0], ["Hg", "2b", 0, 0.0158, 0.5], ["F", "4c", 0.0684, 0.2799, 0.8536], ["F", "4c", 0.0703, 0.7468, 0.8361], ["F", "4c", 0.2214, 0.5678, 0.3412]], "relaxed_in": "r²SCAN", "starting_structure": "a calculated one from the Open Quantum Materials Database"}, "values": {"mean_charges_e": {"K": 0.9, "Yb": 2.22, "Hg": 0.83, "F": -0.81}, "mean_basin_volumes_Å3": {"K": 20.6, "Yb": 12.5, "Hg": 26.1, "F": 17.0}}, "ground_state": {"method": "r²SCAN", "program": "our DFT code", "energy_above_hull_meV_per_atom": 181, "magnetic_order": "ferrimagnetic"}, "notes_on_the_results": {"notes": ["The remaining notes are on the crystal's structure and ground state.", "The crystal's relaxation began in space group I4/m with 10 atoms in the primitive cell, and didn't keep that symmetry.", "With an open 4f shell on Yb, the crystal may really have a gap: in our tests r²SCAN left none in NaYbS₂, to which HSE06 gave 2.2 eV.", "Spin–orbit coupling takes the ground state's density of states at the Fermi level from 0.15 to 0.27 per eV per atom."]}, "run_times": {"this_property": ["Our DFT code, r²SCAN single point with Bader charges, with its SCF unconverged (20 atoms, 256 k-points, spin-polarised): 9.8 min on 16 vCPUs (AMD EPYC).", "Our DFT code, r²SCAN single point with Bader charges (20 atoms, 256 k-points, spin-polarised): 17 min on 32 vCPUs (Intel Xeon).", "Together these used 12 vCPU-hours."]}}